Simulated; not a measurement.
{"formula": "Cs2TlPCl6", "space_group": "Fm-3m", "property": "Bader charges", "method": {"name": "r²SCAN+rVV10, with Bader's analysis of the density", "program": "our DFT code", "known_error": "In our tests on over 100 crystals, our DFT code's and VASP's mean charges of an element differed by 0.01 e in the median, and by about 0.3 e at most, in perchlorates, where our DFT code's match a calculation with all the electrons."}, "notes": ["A Bader charge is not an oxidation state: in a salt it's usually smaller, and in an alloy it also counts how the atoms share the space.", "Our own script averages the atoms' charges, and gives any maximum of the density on a bond between two like atoms of a non-metal or metalloid to those atoms.", "The values leave out spin–orbit coupling.", "The remaining notes are on the crystal's structure and ground state.", "Without spin–orbit coupling, the gap in r²SCAN+rVV10 of a halide of Tl or Pb is typically about 10% too narrow.", "With spin–orbit coupling a gap in r²SCAN+rVV10 is usually too narrow, so it needn't be nearer the real one than the gap without."], "structure": {"cell": {"a": 10.714}, "sites": [["Cs", "8c", 0.25, 0.25, 0.25], ["Tl", "4a", 0, 0, 0], ["P", "4b", 0.5, 0.5, 0.5], ["Cl", "24e", 0.275, 0, 0]], "relaxed_in": "r²SCAN+rVV10", "starting_structure": "a calculated one from the Alexandria database"}, "values": {"mean_charges_e": {"Cs": 0.89, "Tl": 0.74, "P": 1.18, "Cl": -0.62}, "mean_basin_volumes_Å3": {"Cs": 39.8, "Tl": 27.2, "P": 12.2, "Cl": 31.4}}, "ground_state": {"method": "r²SCAN+rVV10", "program": "our DFT code", "energy_above_hull_meV_per_atom": 44, "magnetic_order": "none"}, "run_times": {"this_property": ["Our DFT code, r²SCAN+rVV10 single point with Bader charges (10 atoms, 5×5×5 k-mesh): 29 s on 4 vCPUs (Intel Xeon)."]}}